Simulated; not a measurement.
{"formula": "C6H14Cl2MnN2O4", "space_group": "P2_1", "property": "refractive index and optical absorption", "method": {"name": "r²SCAN+rVV10 by independent particles, moved to HSE06's gap, without excitons, local fields, phonons or spin–orbit coupling", "program": "dft", "known_error": "We have no test on magnets, and in our tests on 54 other crystals with direct gaps over 1.2 eV, it missed the refractive index measured below the gap by 3% on average."}, "notes": ["In a magnet one shift for all transitions is crude, and those within an ion's own shell, which colour many such crystals, are missing.", "The onsets share the error of HSE06's gap. We have no test on such salts of divalent manganese, and in our tests on ten ionic halides without moments, to which it gave 4 to 6 eV, HSE06 was 1.1 to 2.6 eV narrower than the measured band gap.", "Coordinates of k are in the reciprocal axes of the conventional cell.", "The remaining notes are on the crystal's structure and ground state.", "Without a U, the gap in r²SCAN+rVV10 of a compound with moments on an open d shell can be several times too narrow.", "r²SCAN+rVV10 can choose the wrong magnetic order, or give one to a crystal that really has none."], "caution": "The crystal's structure or ground state is in some doubt; see the notes after the results.", "values": {"refractive_index_at_long_wavelengths": 1.6, "electronic_permittivity": 2.55, "refractive_index_at_589_nm": 1.61, "refractive_index_at_589_nm_by_polarisation": {"at 40° from a": 1.6, "along b": 1.6, "at 30° from c": 1.64}, "birefringence_at_long_wavelengths": 0.034, "birefringence_at_589_nm": 0.037, "abbe_number": 57, "onset_of_direct_absorption_at_1_per_μm_eV": 5.19, "onset_above_band_gap_eV": 0.08, "onset_of_direct_absorption_at_10_per_μm_eV": 7.3, "direct_absorption_at_589_nm_per_μm": 0, "efficiency_of_an_ideal_solar_cell_0.5_μm_thick_by_direct_absorption_percent": 0.0}, "structure": {"cell": {"a": 6.235, "b": 11.425, "c": 8.156, "beta": 99.32}, "sites": [["N", "2a", 0.1287, 0, 0.3651], ["N", "2a", 0.391, 0.8729, 0.0588], ["H", "2a", -0.0133, 0.2209, 0.2044], ["H", "2a", 0.0283, 0.783, 0.5989], ["H", "2a", 0.0881, -0.0039, 0.2396], ["H", "2a", 0.173, 0.1319, 0.0141], ["H", "2a", 0.2583, 0.7858, 0.7583], ["H", "2a", 0.266, 0.9585, 0.4224], ["H", "2a", 0.2674, 0.5636, 0.7504], ["H", "2a", 0.2432, 0.9116, 0.0271], ["H", "2a", 0.266, 0.0708, 0.7111], ["H", "2a", 0.2562, 0.2564, 0.7871], ["H", "2a", 0.3223, 0.2541, 0.1031], ["H", "2a", 0.4155, 0.7124, 0.5496], ["H", "2a", 0.4539, 0.1168, 0.095], ["H", "2a", 0.5225, 0.9067, 0.0166], ["Mn", "2a", 0.2766, 0.549, 0.2881], ["C", "2a", 0.0054, 0.5512, 0.5485], ["C", "2a", 0.1184, 0.734, 0.7028], ["C", "2a", 0.1968, 0.6175, 0.6441], ["C", "2a", 0.3308, 0.1753, 0.0293], ["C", "2a", 0.3847, 0.2028, 0.8581], ["C", "2a", 0.4007, 0.768, 0.13], ["O", "2a", 0.0231, 0.0507, 0.6079], ["O", "2a", 0.2423, 0.7231, 0.1811], ["O", "2a", 0.3518, 0.6336, 0.5363], ["O", "2a", 0.4091, 0.0967, 0.7707], ["Cl", "2a", 0.1228, 0.4618, 0.0219], ["Cl", "2a", 0.421, 0.3721, 0.4465]], "relaxed_in": "r²SCAN+rVV10", "starting_structure": "a measured one from the Crystallography Open Database"}, "ground_state": {"method": "r²SCAN+rVV10", "program": "dft", "energy_above_hull_meV_per_atom": 132, "magnetic_order": "antiferromagnetic", "kind_of_order_is_decided_in_this_method": false}, "notes_on_the_results": {"notes": ["Every transition is moved up by 1.67 eV, which makes the least direct gap 5.13 eV, as in HSE06. That is also its band gap, to within 0.02 eV.", "The transition across r²SCAN+rVV10's least direct gap, at the zone-boundary point k = (0.5, 0, 0), is forbidden or nearly so: its Kane energy 2|p|²/m is under 0.01 eV. The first transition at that point whose mean Kane energy is 1 eV or more lies 2.60 eV higher.", "Some polarisation reaches 1 per μm at 5.16 eV, and each has done so by 5.28 eV. But they don't all reach it at once until 5.54 eV.", "Up to 12 eV, the mean ε₂, smoothed by 0.1 eV, has peaks of 0.28 at 5.5 eV and 2.3 at 7.8 eV.", "The remaining notes are on the crystal's structure and ground state.", "The magnetic order is undecided, since the lowest states are too close to rank with confidence.", "The gap depends on the order: in r²SCAN+rVV10 and on the same k-points, another state, with a net moment of 5.0 μB per formula unit, has a gap that is 0.07 eV narrower."]}, "run_times": {"this_property": ["HSE06 single point with band energies (58 atoms, 12 k-points, bands at 6 k-points, spin-polarised): 64 s on 16 vCPUs (AMD EPYC).", "r²SCAN+rVV10 single point with independent-particle optics (58 atoms, 72 k-points, 251 bands, k·p interpolation between the k-points, spin-polarised): 2.6 min on 16 vCPUs (AMD EPYC).", "r²SCAN+rVV10 single point with independent-particle optics (58 atoms, 72 k-points, 1 k-point for the optics, 91 empty bands, spin-polarised): 2.7 min on 16 vCPUs (AMD EPYC).", "Together these used 1.7 vCPU-hours."]}}